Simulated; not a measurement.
{"formula": "CaCuTeF", "space_group": "P4/nmm", "property": "lattice thermal conductivity", "of": {"temperature_K": 600}, "method": {"name": "the phonons' Boltzmann equation with three-phonon, four-phonon and isotope scattering, and wave-like tunnelling between branches, on forces from r²SCAN", "program": "The DFT code, phono3py 4.13 and FourPhonon 1.3, with our own scripts for the force constants", "known_error": "In our tests near 300 K, some in PBEsol, crystals that were too anharmonic for this method or had imaginary modes came out at 0.3 to 4 times the measured value."}, "notes": ["The crystal is taken as perfectly ordered, and any mixing of its elements on one kind of site, as in a solid solution, would usually lower the conductivity, and greatly if their masses differ widely.", "Wavevectors q are in the reciprocal axes of the conventional cell.", "The values leave out spin–orbit coupling.", "The remaining notes are on the crystal's structure and ground state.", "r²SCAN puts Cu's and Ag's filled d levels too high, so such a compound's gap is typically 0.6 to 1.1 eV too narrow, and can close.", "With spin–orbit coupling a gap in r²SCAN is usually too narrow, so it needn't be nearer the real one than the gap without."], "caution": "Some of these results are doubtful; see the notes after them.", "values": {"conductivity_W_per_m_K": null}, "structure": {"origin_choice": 2, "cell": {"a": 4.064, "c": 9.116}, "sites": [["Ca", "2c", 0.25, 0.25, 0.364], ["Cu", "2a", 0.75, 0.25, 0], ["Te", "2c", 0.25, 0.25, 0.8142], ["F", "2b", 0.75, 0.25, 0.5]], "relaxed_in": "r²SCAN", "starting_structure": "a calculated one from the Alexandria database"}, "ground_state": {"method": "r²SCAN", "program": "dft", "energy_above_hull_meV_per_atom": 49, "magnetic_order": "none"}, "notes_on_the_results": {"notes": ["The conductivity isn't settled, since in displacements as large as thermal motion's at 600 K the cubic forces are 35.1% of the harmonic ones, and we trust force constants of the lattice at rest only up to 30%. The fitted force constants give no imaginary phonon.", "Its phonons' widths are on average 40.2% of their frequencies, counting none as over 100%, where we trust this perturbation theory only up to 8%. Without four-phonon scattering, whose calculated rates are unsure once they are so high, the mean width would be 21.2%. The solution itself came to 0.41 W/(m K), as a mean over directions. That and the figures below may be far off, and count as no values. In our tests, crystals that were too anharmonic mostly came out at 0.4 to 0.9 times their measured conductivities, but CuI at 4 times. The force constants were fitted to the forces in 90 randomly displaced supercells, with Born charges found by perturbation theory with r²SCAN.", "By direction, the solution came to 0.47 W/(m K) in the plane of a and b, and 0.29 along c.", "The heat capacity is 2.17 MJ/(m³ K). In displacements as large as classical thermal motion's, the cubic forces are 35% of the harmonic ones. The strongest bonds set that figure, which says little of a loosely held atom. Over all the modes, most of which carry little heat, the phonons' widths are on average 40.2% of their frequencies, and would be 21.2% without four-phonon scattering. Four-phonon collisions make 39% of the scattering of those that carry the heat.", "Half of the heat is carried by phonons below 215 cm⁻¹, and nine tenths below 318, in a spectrum that reaches 397. Half is carried by free paths of over 0.37 nm, in modes that hold 6.8% of the heat capacity. Half is carried by phonons that are faster than 1.8 km/s, and half by those that live longer than 0.19 ps. These medians follow whichever modes still carry the heat, so more scattering can raise them.", "By frequency, 68% of the heat is carried below 250 cm⁻¹, and from there, in steps of 50 cm⁻¹, the shares are 13 and 16%, with 3% above 350. By branch, counted from the lowest at each wavevector, the first 6 carry 1, 3, 3, 1, 1 and 1%, and the other 18 together 91%.", "These are the 8 modes with the largest shares of the heat on this mesh of 1,183 wavevectors, each with its number of equivalent wavevectors, its frequency, speed and lifetime, and their joint share: branch 24 at q = (1/13, 0, 1/7), ×8, 334 cm⁻¹, 12 km/s, 0.19 ps, 3.3%; branch 24 at q = (1/13, 1/13, 1/7), ×8, 316 cm⁻¹, 7.7 km/s, 0.27 ps, 2.1%; branch 24 at q = (2/13, 1/13, 3/7), ×16, 314 cm⁻¹, 5.7 km/s, 0.25 ps, 2.1%; branch 24 at q = (1/13, 0, 2/7), ×8, 361 cm⁻¹, 8.6 km/s, 0.19 ps, 1.8%; branch 24 at q = (1/13, 1/13, 2/7), ×8, 340 cm⁻¹, 8.1 km/s, 0.18 ps, 1.5%; branch 24 at q = (1/13, 0, 3/7), ×8, 369 cm⁻¹, 6.9 km/s, 0.21 ps, 1.3%; branch 24 at q = (2/13, 1/13, 2/7), ×16, 309 cm⁻¹, 4.5 km/s, 0.23 ps, 1.2%; branch 24 at q = (2/13, 0, 3/7), ×8, 324 cm⁻¹, 6.5 km/s, 0.22 ps, 1.2%. The modes nearest Γ also stand for the longer waves that the mesh misses, so their shares, and those of the lowest frequencies, depend on the mesh. The four-phonon rates are sampled at random, so the lifetime and share of a mode that is scattered mostly that way can be far off.", "It would be 58% higher without four-phonon scattering, the same with one isotope of each element, and the same by relaxation times, which treat every collision as resisting the flow. Tunnelling between modes gives 63% of it, or 0.25 W/(m K), which is left out of the shares of the heat above. In grains of 100 nm, whose walls scatter every phonon, it is 0.40 W/(m K), or 98% as much. That includes 0.25 W/(m K) of tunnelling, which was calculated again with the walls' scattering added to the modes' widths. Of the heat in those grains, tunnelling aside, half is carried below 215 cm⁻¹ and nine tenths below 317, and the lowest three branches carry 7%. With tunnelling, the conductivity within such a grain is 0.46 W/(m K) along a, 0.46 along b and 0.29 along c. Tunnelling isn't calculated again for the mean values without four-phonon scattering and with one isotope of each element, but is held at 0.25 W/(m K).", "By the fitted force constants, the lowest optical mode at Γ is 34 cm⁻¹, moving the atoms mostly perpendicular to c, with 55% of its kinetic energy on Cu and 43% on Te; and the lowest mode of the waves that double the cell, at Z, is 18 cm⁻¹, moving the atoms mostly perpendicular to c, with 42% of its kinetic energy on Te, 38% on Cu and 15% on Ca. Under 40 cm⁻¹ the fit can be off by tens of cm⁻¹, and can hide a weak instability. A mode can be low because its atoms are heavy, so these shares needn't show which atom is held most loosely.", "At 600 K its phonons are strongly damped. Heat then also shifts their frequencies, which is left out, and can change the value by a third or more.", "In its harmonic spectrum, by frozen waves, a mode at Γ or on the zone's boundary is too soft, beside the calculation's noise, to be sure of its frequency or that it's real."]}, "run_times": {"this_property": ["Drawing of randomly displaced supercells: 1 s on 4 vCPUs (AMD EPYC).", "r²SCAN single point, 92 runs: from 8 s (24 atoms, 6 k-points) to 36 s (40 atoms, 2×2×2 k-mesh) on 4 vCPUs (AMD EPYC), summing to 33 min.", "r²SCAN single point, 2 runs (40 atoms, 10 k-points): 12 s each on 16 vCPUs (AMD EPYC).", "r²SCAN DFPT permittivity and Born charges with their ground state (8 atoms, 100 k-points, 324-point k-mesh for the density and further k-points of its own for the field's response): 35 s on 4 vCPUs (AMD EPYC).", "phono3py and FourPhonon, phonon Boltzmann transport with three-phonon scattering and randomly sampled four-phonon processes, after a fit of force constants to given forces (8 atoms, 1,183 three-phonon q-points): 2.2 min on 16 vCPUs (AMD EPYC).", "Together these used 2.9 vCPU-hours."]}}